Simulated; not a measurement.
{"formula": "LiAuF6", "space_group": "R-3", "property": "large polarons", "method": {"name": "r²SCAN, by Fröhlich's model and Feynman's solution of it, from the band masses, the Born charges and the vibrations at Γ", "program": "dft", "known_error": "In our tests on six simple semiconductors and halides, the electrons' coupling lay within 20% of the value that follows from measurements in five (listed by Devreese, arXiv:cond-mat/0004497) and was half of it in CuCl (whose measured phonon we took from memory), and holes, edges of d or f bands and compounds of Pb, Bi or Po weren't tested."}, "notes": ["Spin–orbit coupling is left out. Where an edge is made of the levels of Au, other than s levels, it can change that carrier's mass severalfold, and the other values change with the mass.", "Masses are in electron masses, at the polar phonons' energy from each band edge, and α is the Fröhlich coupling. The model leaves out short-range forces, which can trap a carrier whatever its α.", "Here k is in the reciprocal vectors of the cell that is given.", "The remaining notes are on the crystal's structure and ground state.", "In our tests on compounds of Rh, Ir, Pd, Pt or Au with oxygen or a halogen, the gap in r²SCAN was typically 30 to 50% narrower than HSE06's, which may itself be too wide."], "values": {"electron_frohlich_coupling": 7.65, "electron_polaron_binding_meV": null, "electron_polaron_mass_m_e": null, "hole_frohlich_coupling": 5.25, "hole_polaron_binding_meV": 313, "hole_polaron_mass_m_e": null, "mean_longitudinal_polar_phonon_meV": 55}, "structure": {"cell": {"a": 4.961, "c": 13.644}, "sites": [["Li", "3a", 0, 0, 0], ["Au", "3b", 0, 0, 0.5], ["F", "18f", 0.0125, 0.3615, 0.248]], "relaxed_in": "r²SCAN", "starting_structure": "a calculated one from the Materials Project"}, "ground_state": {"method": "r²SCAN", "program": "dft", "energy_above_hull_meV_per_atom": 0, "magnetic_order": "none"}, "notes_on_the_results": {"notes": ["ε∞ is 2.77 and ε₀ is 5.25, and 1/ε∞ − 1/ε₀, as a mean over directions, is 0.170. The longitudinal polar modes that screen most lie between 47 and 83 meV.", "Electrons, at a point near k = (0.41, −0.2, 0.92): the conductivity mass is 9.1, and α uses ⟨√m⟩² = 8.1. Summed over the polar modes, α is 7.65, and with a mean phonon of 55 meV the length √(ħ/2mω) is 2.9 Å. The polaron is bound by 502 meV, and its mass is 330. With the band's anisotropy, the coupling adds to the polaron's mass, to first order, as α = 9.54 would in a round band. By direction and band, the masses run from about 3.5 to 28 or more, so one mass stands for them only roughly. The polaron's binding and mass count as no value, since so strongly coupled a carrier may well trap itself and hop, which a large polaron's model doesn't describe. Many carriers would lie further from the edge than the band was followed, so the conductivity mass and the polaron's mass are rough. At the zone-boundary point k = (0, 0.5, 1) the conduction bands are within 0.03 eV of this edge, which a parabola with that conductivity mass wouldn't be, so the electrons' values are rough.", "Holes, at the zone-boundary point k = (0, 0.5, 1): the conductivity mass is 3.7, and α uses ⟨√m⟩² = 3.8. Summed over the polar modes, α is 5.25, and with a mean phonon of 55 meV the length √(ħ/2mω) is 4.3 Å. The polaron is bound by 313 meV, and its mass is 20. With the band's anisotropy, the coupling adds to the polaron's mass, to first order, as α = 6.04 would in a round band. By direction and band, the masses run from about 2.1 to 11 or more, so one mass stands for them only roughly. The polaron's mass counts as no value, since at so strong a coupling it rises steeply with any error in α, and the carrier may trap itself.", "Each band within 0.12 eV of an edge is calculated out to 0.4 Å⁻¹ from it, and interpolated smoothly between the calculated directions. The conductivity mass is from the carriers' mean squared speed in those bands, by Boltzmann's weights. Their kT is set to two fifths of the phonons' energy, so that a parabolic band's current would be carried at that energy.", "For the coupling and the range of masses, a band is taken as a parabola in each direction, which understates α and the polaron's mass where it flattens further out. Where it doesn't reach the phonons' energy, the parabola is fitted where it comes nearest to that, and is rough. In the coupling, a split-off band counts by its Boltzmann factor at 300 K, or is left out if it's over 0.04 eV away and flat in some direction. A polaron's mass is the conductivity mass times the factor that Feynman's whole solution gives for the ellipsoid that best fits its band."]}, "run_times": {"this_property": ["r²SCAN DFPT Γ-point phonons, permittivity and Born charges with their ground state (8 atoms, 196 k-points, further k-points of its own for the field's response): 15 s on 16 vCPUs (Intel Xeon).", "r²SCAN single point with band energies (8 atoms, 98 k-points, bands at 393 k-points): 13 s on 16 vCPUs (Intel Xeon).", "r²SCAN single point with band energies, 2 runs (8 atoms, 98 k-points): 7 s (bands at 1 k-point) and 14 s (bands at 189 k-points) on 4 vCPUs (Intel Xeon).", "Together these used 8.9 vCPU-minutes."]}}